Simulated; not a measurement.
{"conductor": "TiAl (L10)", "space_group": "P4/mmm (123)", "shape": "a free-standing (111) film", "atoms_in_the_bare_cut's_repeat": "AlTi", "nominal_thickness_nm_at_r²SCAN's_lattice": 0.23, "series": ["The (111) films of TiAl (L10)"], "about": "The ballistic conductance counts the channels that are open along the current, with the atoms at rest. It's the most that this perfect periodic structure could pass, with ideal contacts, and isn't a resistivity: a real line conducts far less once it's longer than a mean free path, and roughness can scatter its surface's states most.", "method": "Plane-wave PAW DFT in VASP, in r²SCAN, PBEsol and RPBE, at 450 eV, with the datasets Al and Ti_pv, about 15 Å of vacuum and no dipole correction. The structure is r²SCAN's, and in PBEsol and RPBE it's scaled evenly to that method's own bulk volume, without being relaxed again. The self-consistent run, which gives the work function, has a Gaussian smearing of 0.06 eV, and k-points that span 60 Å or more. In its fixed potential we took the bands and their slopes at 1160 k-points in r²SCAN, on a mesh that is 3 times as fine near the Fermi level. Our own script then continued each level linearly across its cell of that mesh, found the chemical potential at 300 K, and averaged the number of open channels over the electrons' energies. The bulk's values are calculated likewise, along the same direction. The nominal thickness is that of a layer that holds the conductor's atoms at the bulk's mean volume for an atom. The excess energy is at 0 K, over as much of the bulk crystal as its atoms make. 1 fΩ m² is 10⁻¹⁵ Ω m², and one quantum is 77.5 µS.", "structure_found_by": "It's a flat cut through the crystal. It keeps r²SCAN's bulk lattice along its plane, in the shortest repeat. PBEsol relaxed all its atoms, both as cut and from a shaken start with no symmetry. The shaken one ended no lower, to within 3 meV, so r²SCAN then relaxed the other. Longer repeats and other packings weren't searched, so it needn't be the lowest form, and a real film might reconstruct or break up. r²SCAN's relaxation has 0.1 eV of smearing, and k-points that span 40 Å or more. With those it also tried a start with parallel moments. The cell is 0.225 eV lower with moments, so it was relaxed again with them, and the other methods start from those. Each method's final run also started from larger moments, whose state is taken, with no further relaxation, if it's over 3 meV lower. Another magnetic order may be lower still.", "tests": "Our sums gave free electrons' exact conductance within 1% in one, two and three dimensions, but they can miscount at a node or a small gap, usually upwards, unless the mesh there is very fine. Several metals' bulk conductances are within about 1% of those that a second code, our DFT code, gave by another method, and CoSi's and CuAl2's within 3%. A finer mesh moved most tested bulks' by at most about 1%. In seven films, of Cu, Ru, Mo, NiAl, MoP, CoSi and NbAs, a cutoff of 600 eV, 5 Å more vacuum, denser k-points or a finer mesh for the bands moved r²SCAN's conductance by at most 1.1%, its excess energy by 0.4% and its work function by 0.03 eV (0.7%). ", "lab_check": "The conductance hasn't been checked against measurements. The work functions missed our check, on 24 clean faces of ten elements, in films of 1.5 nm or more, against Derry, Kern and Worth's recommended values (as arXiv:1902.07811 quotes them). On average r²SCAN's were 0.28 eV (5.9%) off, PBEsol's 0.20 eV (4.2%) and RPBE's 0.41 eV (8.7%), mostly too low, where our mark was 5%. Their changes between faces were 38 to 43% off, against a mark of 35%, though about 89% had the right sign.", "doubts": ["Its planes and directions are indexed in the four-atom, face-centred cell.", "Some of these results are doubtful; see the notes after them."], "results": {"r²SCAN": {"ballistic_conductance_along": {"[1-10]": {"in_quanta_of_2e2_over_h_per_nm_of_width": 3.5, "per_area_of_the_cross_section_per_fOhm_m2": 1.17, "the_bulk's_per_fOhm_m2": 0.841, "over_the_bulk's": 1.4, "quanta_with_the_chemical_potential_shifted_by_eV": {"-0.2": 3.82, "-0.1": 3.68, "+0.1": 3.45, "+0.2": 3.5}, "percent_in_the_up_spin": 57, "conductivity_over_the_bulk's_if_all_states_had_one_lifetime": 1.74}, "[11-2]": {"in_quanta_of_2e2_over_h_per_nm_of_width": 1.72, "per_area_of_the_cross_section_per_fOhm_m2": 0.577, "the_bulk's_per_fOhm_m2": 0.796, "over_the_bulk's": 0.725, "quanta_with_the_chemical_potential_shifted_by_eV": {"-0.2": 2.58, "-0.1": 2.08, "+0.1": 1.67, "+0.2": 1.88}, "percent_in_the_up_spin": 74, "conductivity_over_the_bulk's_if_all_states_had_one_lifetime": 0.758}}, "density_of_states_at_the_chemical_potential_per_eV_and_atom_of_the_conductor": 0.789, "the_bulk's_density_of_states": 0.778, "work_function_eV": 4.24, "excess_energy_eV_per_atom": 1.558, "excess_energy_per_nominal_surface_J_m2": 1.8, "moments_in_the_atoms'_spheres_muB": {"least": 0.0, "most": 1.44, "sum": 1.44}}, "PBEsol": {"lengths_scaled_by": 0.9942, "ballistic_conductance_along": {"[1-10]": {"in_quanta_of_2e2_over_h_per_nm_of_width": 4.35, "per_area_of_the_cross_section_per_fOhm_m2": 1.47, "the_bulk's_per_fOhm_m2": 0.887, "over_the_bulk's": 1.65, "quanta_with_the_chemical_potential_shifted_by_eV": {"-0.2": 4.02, "-0.1": 4.13, "+0.1": 4.68, "+0.2": 5.08}, "percent_in_the_up_spin": 61, "conductivity_over_the_bulk's_if_all_states_had_one_lifetime": 1.83}, "[11-2]": {"in_quanta_of_2e2_over_h_per_nm_of_width": 2.47, "per_area_of_the_cross_section_per_fOhm_m2": 0.833, "the_bulk's_per_fOhm_m2": 0.84, "over_the_bulk's": 0.991, "quanta_with_the_chemical_potential_shifted_by_eV": {"-0.2": 2.67, "-0.1": 2.24, "+0.1": 2.78, "+0.2": 3.08}, "percent_in_the_up_spin": 61, "conductivity_over_the_bulk's_if_all_states_had_one_lifetime": 1.06}}, "density_of_states_at_the_chemical_potential_per_eV_and_atom_of_the_conductor": 1.36, "the_bulk's_density_of_states": 0.891, "work_function_eV": 4.46, "excess_energy_eV_per_atom": 1.704, "excess_energy_per_nominal_surface_J_m2": 1.99, "moments_in_the_atoms'_spheres_muB": {"least": 0.02, "most": 1.3, "sum": 1.32}}, "RPBE": {"lengths_scaled_by": 1.0112, "ballistic_conductance_along": {"[1-10]": {"in_quanta_of_2e2_over_h_per_nm_of_width": 3.95, "per_area_of_the_cross_section_per_fOhm_m2": 1.31, "the_bulk's_per_fOhm_m2": 0.842, "over_the_bulk's": 1.56, "quanta_with_the_chemical_potential_shifted_by_eV": {"-0.2": 3.59, "-0.1": 3.76, "+0.1": 4.46, "+0.2": 5.0}, "percent_in_the_up_spin": 57, "conductivity_over_the_bulk's_if_all_states_had_one_lifetime": 1.82}, "[11-2]": {"in_quanta_of_2e2_over_h_per_nm_of_width": 1.95, "per_area_of_the_cross_section_per_fOhm_m2": 0.647, "the_bulk's_per_fOhm_m2": 0.798, "over_the_bulk's": 0.81, "quanta_with_the_chemical_potential_shifted_by_eV": {"-0.2": 2.36, "-0.1": 1.86, "+0.1": 2.45, "+0.2": 2.81}, "percent_in_the_up_spin": 52, "conductivity_over_the_bulk's_if_all_states_had_one_lifetime": 0.976}}, "density_of_states_at_the_chemical_potential_per_eV_and_atom_of_the_conductor": 1.15, "the_bulk's_density_of_states": 0.905, "work_function_eV": 4.28, "excess_energy_eV_per_atom": 1.435, "excess_energy_per_nominal_surface_J_m2": 1.62, "moments_in_the_atoms'_spheres_muB": {"least": 0.01, "most": 1.33, "sum": 1.34}}}, "agreement_on_the_conductance_per_area": {"[1-10]": {"range_across_methods_as_percent_of_their_mean": 22, "it_is": "above the bulk's in every method"}, "[11-2]": {"range_across_methods_as_percent_of_their_mean": 37, "it_is": "within 3% of the bulk's in at least one method"}}, "inside_the_film": {"about": "In r²SCAN. The shares of the conductance along [1-10] weigh each state by its projections on the atoms' spheres, which favour d orbitals.", "layers": 1, "percent_of_the_conductance_by_layer_from_the_top": [["AlTi", 100.0]]}, "structure_in_r²SCAN": {"repeat_A": [[2.8119, 0.0, 0.0], [0.0, 4.9412, 0.0]], "currents'_directions": {"[1-10]": [1.0, 0.0, 0.0], "[11-2]": [0.0, 1.0, 0.0]}, "atoms_A": [["Al", 2.812, 1.6, 7.5], ["Ti", 1.406, -0.87, 7.5]], "their_moments_muB": [0.0, 1.43]}, "notes_on_the_results": {"doubts": ["It has moments in r²SCAN, unlike the bulk in these runs. r²SCAN tends to overestimate a metal's moments, so they may be too large or spurious."]}, "run_times": ["r²SCAN relaxation of a bulk crystal, in VASP (2 atoms): 24 s on 16 vCPUs (AMD EPYC).", "r²SCAN bands of a bulk crystal, in VASP (2 atoms): 629 s on 16 vCPUs (Intel Xeon).", "PBEsol relaxation of a bulk crystal, in VASP, 2 runs (2 atoms): 21 to 22 s each on 16 vCPUs (AMD EPYC).", "PBEsol bands of a bulk crystal, in VASP (2 atoms): 284 s on 16 vCPUs (AMD EPYC).", "RPBE relaxation of a bulk crystal, in VASP, 2 runs (2 atoms): 9 to 23 s each on 16 vCPUs (AMD EPYC).", "RPBE bands of a bulk crystal, in VASP (2 atoms): 62 s on 16 vCPUs (AMD EPYC).", "PBEsol relaxation of a film, in VASP, 2 runs (2 atoms): 13 to 53 s each on 16 vCPUs (AMD EPYC).", "r²SCAN relaxation of a film, in VASP, 2 runs (2 atoms): 39 to 122 s each on 16 vCPUs (AMD EPYC).", "r²SCAN single point of a film, in VASP, 2 runs (2 atoms): 93 to 117 s each on 16 vCPUs (AMD EPYC, Intel Xeon).", "r²SCAN bands of a film, in VASP (2 atoms): 1,293 s on 16 vCPUs (AMD EPYC).", "r²SCAN single point of a bulk crystal, in VASP (2 atoms): 210 s on 16 vCPUs (AMD EPYC).", "PBEsol bands of a film, in VASP (2 atoms): 629 s on 16 vCPUs (AMD EPYC).", "PBEsol single point of a film, in VASP (2 atoms): 64 s on 16 vCPUs (Intel Xeon).", "PBEsol single point of a bulk crystal, in VASP (2 atoms): 55 s on 16 vCPUs (AMD EPYC).", "RPBE bands of a film, in VASP (2 atoms): 504 s on 16 vCPUs (Intel Xeon).", "RPBE single point of a film, in VASP (2 atoms): 64 s on 16 vCPUs (AMD EPYC).", "RPBE single point of a bulk crystal, in VASP (2 atoms): 95 s on 16 vCPUs (Intel Xeon)."]}